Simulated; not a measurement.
{"conductor": "TiSi2 (C49)", "space_group": "Cmcm (63)", "shape": "a free-standing wire along [100]", "atoms_in_the_bare_cut's_repeat": "Ti12Si24", "nominal_diameter_nm_at_r²SCAN's_lattice": 1.36, "series": ["The wires of TiSi2 (C49) along [100]", "Conductors' bare wires of about 1.25 nm in diameter"], "about": "The ballistic conductance counts the channels that are open along the current, with the atoms at rest. It's the most that this perfect periodic structure could pass, with ideal contacts, and isn't a resistivity: a real line conducts far less once it's longer than a mean free path, and roughness can scatter its surface's states most.", "method": "Plane-wave PAW DFT in VASP, in r²SCAN, PBEsol and RPBE, at 450 eV, with the datasets Si and Ti_pv, about 11 Å of vacuum and no dipole correction. The structure is r²SCAN's, and in PBEsol and RPBE it's scaled evenly to that method's own bulk volume, without being relaxed again. The self-consistent run, which gives the work function, has a Gaussian smearing of 0.06 eV, and k-points that span 60 Å or more. In its fixed potential we took the bands and their slopes at 54 k-points in r²SCAN, on a mesh that is 3 times as fine near the Fermi level. Our own script then continued each level linearly across its cell of that mesh, found the chemical potential at 300 K, and averaged the number of open channels over the electrons' energies. The bulk's values are calculated likewise, along the same direction. The nominal diameter and cross-section are those of a cylinder that holds the conductor's atoms at the bulk's mean volume for an atom. The excess energy is at 0 K, over as much of the bulk crystal as its atoms make. 1 fΩ m² is 10⁻¹⁵ Ω m², and one quantum is 77.5 µS.", "structure_found_by": "Of the round cuts of about this diameter through the crystal, we took the one that breaks the fewest bonds for its girth and keeps near the formula, by a count of bonds and not by DFT. It keeps r²SCAN's bulk lattice along its axis, in the shortest repeat. PBEsol relaxed all its atoms, both as cut and from a shaken start with no symmetry. The shaken one ended no lower, to within 10 meV, so r²SCAN then relaxed the other. Longer repeats and other packings weren't searched, so it needn't be the lowest form, and a real wire might reconstruct or break up. r²SCAN's relaxation has 0.1 eV of smearing, and k-points that span 80 Å or more. With those it also tried a start with parallel moments and one with mixed signs. The cell is 0.008 eV lower with moments, so it was relaxed again with them, and the other methods start from those. Each method's final run also started from larger moments, whose state is taken, with no further relaxation, if it's over 3 meV lower. Another magnetic order may be lower still.", "tests": "Our sums gave free electrons' exact conductance within 1% in one, two and three dimensions, but they can miscount at a node or a small gap, usually upwards, unless the mesh there is very fine. Several metals' bulk conductances are within about 1% of those that a second code, our DFT code, gave by another method, and CoSi's and CuAl2's within 3%. A finer mesh moved most tested bulks' by at most about 1%. In six wires, of Cu, Ru, Mo, NiAl, CoSi and NbAs, a cutoff of 600 eV, 5 Å more vacuum or denser k-points in the self-consistent run moved r²SCAN's conductance by at most 1.3%, its excess energy by 0.2% and its work function by 0.09 eV (2%). Two other settings matter more. ", "lab_check": "The conductance hasn't been checked against measurements. The work functions missed our check, on 24 clean faces of ten elements, in films of 1.5 nm or more, against Derry, Kern and Worth's recommended values (as arXiv:1902.07811 quotes them). On average r²SCAN's were 0.28 eV (5.9%) off, PBEsol's 0.20 eV (4.2%) and RPBE's 0.41 eV (8.7%), mostly too low, where our mark was 5%. Their changes between faces were 38 to 43% off, against a mark of 35%, though about 89% had the right sign.", "doubts": ["Some of these results are doubtful; see the notes after them."], "results": {"r²SCAN": {"ballistic_conductance_along": {"[100]": {"in_quanta_of_2e2_over_h": 9.24, "per_area_of_the_cross_section_per_fOhm_m2": 0.495, "the_bulk's_per_fOhm_m2": 0.362, "over_the_bulk's": 1.37, "quanta_with_the_chemical_potential_shifted_by_eV": {"-0.2": 8.35, "-0.1": 8.82, "+0.1": 7.15, "+0.2": 6.37}, "percent_in_the_up_spin": 47, "conductivity_over_the_bulk's_if_all_states_had_one_lifetime": 0.794}}, "density_of_states_at_the_chemical_potential_per_eV_and_atom_of_the_conductor": 0.533, "the_bulk's_density_of_states": 0.249, "work_function_eV": 4.68, "excess_energy_eV_per_atom": 0.488, "excess_energy_per_nominal_surface_J_m2": 1.87, "moments_in_the_atoms'_spheres_muB": {"least": -0.02, "most": 0.3, "sum": 0.82}}, "PBEsol": {"lengths_scaled_by": 0.994, "ballistic_conductance_along": {"[100]": {"in_quanta_of_2e2_over_h": 9.09, "per_area_of_the_cross_section_per_fOhm_m2": 0.492, "the_bulk's_per_fOhm_m2": 0.378, "over_the_bulk's": 1.3, "quanta_with_the_chemical_potential_shifted_by_eV": {"-0.2": 7.91, "-0.1": 9.16, "+0.1": 6.68, "+0.2": 6.75}, "percent_in_the_up_spin": 50, "conductivity_over_the_bulk's_if_all_states_had_one_lifetime": 0.713}}, "density_of_states_at_the_chemical_potential_per_eV_and_atom_of_the_conductor": 0.691, "the_bulk's_density_of_states": 0.263, "work_function_eV": 4.65, "excess_energy_eV_per_atom": 0.531, "excess_energy_per_nominal_surface_J_m2": 2.06, "moments_in_the_atoms'_spheres_muB": {"least": 0.0, "most": 0.06, "sum": 0.16}}, "RPBE": {"lengths_scaled_by": 1.0098, "ballistic_conductance_along": {"[100]": {"in_quanta_of_2e2_over_h": 9.12, "per_area_of_the_cross_section_per_fOhm_m2": 0.479, "the_bulk's_per_fOhm_m2": 0.357, "over_the_bulk's": 1.34, "quanta_with_the_chemical_potential_shifted_by_eV": {"-0.2": 8.05, "-0.1": 9.11, "+0.1": 6.81, "+0.2": 6.8}, "percent_in_the_up_spin": 50, "conductivity_over_the_bulk's_if_all_states_had_one_lifetime": 0.719}}, "density_of_states_at_the_chemical_potential_per_eV_and_atom_of_the_conductor": 0.688, "the_bulk's_density_of_states": 0.27, "work_function_eV": 4.52, "excess_energy_eV_per_atom": 0.424, "excess_energy_per_nominal_surface_J_m2": 1.59, "moments_in_the_atoms'_spheres_muB": {"least": 0.0, "most": 0.12, "sum": 0.33}}}, "agreement_on_the_conductance_per_area": {"[100]": {"range_across_methods_as_percent_of_their_mean": 3, "it_is": "above the bulk's in every method"}}, "inside_the_wire": {"about": "In r²SCAN. The shares of the conductance along [100] weigh each state by its projections on the atoms' spheres, which favour d orbitals.", "a_bond_joins_atoms_of_the_ideal_cut_within_A": 3.1, "percent_of_the_bulk's_bonds_lost": 17, "mean_change_in_a_bond's_length_percent": -0.6, "widest_distance_across_between_nuclei_A": 12.7, "percent_of_atoms_that_lost_a_bond": 53, "percent_of_the_conductance_on_those": 71}, "structure_in_r²SCAN": {"repeat_A": [[3.5282, 0.0, 0.0]], "currents'_directions": {"[100]": [1.0, 0.0, 0.0]}, "atoms_A": [["Si", 1.764, 6.025, 9.028], ["Si", 0.0, 6.025, 11.678], ["Ti", 0.0, 4.278, 9.721], ["Ti", 0.0, 7.772, 9.721], ["Si", 1.764, 4.253, 11.723], ["Si", 1.764, 7.797, 11.723], ["Si", 1.764, 4.187, 7.388], ["Si", 1.764, 7.863, 7.388], ["Ti", 1.764, 6.025, 13.708], ["Ti", 0.0, 6.025, 7.025], ["Si", 1.764, 2.524, 9.166], ["Si", 1.764, 9.526, 9.166], ["Si", 0.0, 2.424, 11.767], ["Si", 0.0, 9.626, 11.767], ["Si", 0.0, 4.295, 14.361], ["Si", 0.0, 7.755, 14.361], ["Ti", 1.764, 2.538, 13.722], ["Ti", 0.0, 2.351, 7.127], ["Ti", 1.764, 9.511, 13.721], ["Ti", 0.0, 9.699, 7.127], ["Si", 1.764, 6.025, 4.773], ["Ti", 0.0, 0.767, 9.785], ["Ti", 0.0, 11.283, 9.785], ["Si", 1.764, 0.742, 11.794], ["Si", 1.764, 11.308, 11.794], ["Si", 0.0, 6.025, 16.118], ["Si", 0.0, 4.214, 5.086], ["Si", 0.0, 7.836, 5.086], ["Si", 1.764, 0.539, 7.933], ["Si", 1.764, 11.511, 7.933], ["Ti", 1.764, 4.195, 16.274], ["Ti", 1.764, 7.855, 16.274], ["Si", 1.764, 2.623, 5.133], ["Si", 1.764, 9.427, 5.133], ["Si", 0.0, 2.379, 15.696], ["Si", 0.0, 9.671, 15.696]], "their_moments_muB": [0.0, 0.0, 0.0, 0.0, 0.0, 0.0, 0.0, 0.0, 0.06, 0.01, 0.0, 0.0, 0.0, 0.0, 0.0, 0.0, 0.02, 0.01, 0.02, 0.01, 0.0, 0.0, 0.0, 0.0, 0.0, -0.01, 0.0, 0.0, 0.0, 0.0, 0.27, 0.27, 0.0, 0.0, -0.01, -0.01]}, "notes_on_the_results": {"doubts": ["It has moments in r²SCAN, unlike the bulk in these runs. r²SCAN tends to overestimate a metal's moments, so they may be too large or spurious.", "The methods differ by over half on the largest moment, which is part of their spread.", "Its moments gain only 8 meV, on few k-points, and weren't checked on denser ones, which removed some such gains in other wires."]}, "run_times": ["r²SCAN relaxation of a bulk crystal, in VASP, 2 runs (6 atoms): 96 to 441 s each on 16 vCPUs (AMD EPYC, Intel Xeon).", "r²SCAN bands of a bulk crystal, in VASP (6 atoms): 3,177 s on 32 vCPUs (Intel Xeon).", "PBEsol relaxation of a bulk crystal, in VASP, 2 runs (6 atoms): 54 to 194 s each on 16 vCPUs (AMD EPYC, Intel Xeon).", "PBEsol bands of a bulk crystal, in VASP (6 atoms): 1,319 s on 32 vCPUs (Intel Xeon).", "RPBE relaxation of a bulk crystal, in VASP, 2 runs (6 atoms): 70 to 260 s each on 16 vCPUs (AMD EPYC, Intel Xeon).", "RPBE bands of a bulk crystal, in VASP (6 atoms): 2,417 s on 32 vCPUs (AMD EPYC).", "PBEsol relaxation of a wire, in VASP, 2 runs (36 atoms): 1,222 to 1,582 s each on 32 vCPUs (AMD EPYC, Intel Xeon).", "r²SCAN relaxation of a wire, in VASP, 2 runs (36 atoms): 2,319 to 2,358 s each on 32 vCPUs (AMD EPYC, Intel Xeon).", "r²SCAN single point of a wire, in VASP, 3 runs (36 atoms): 1,045 to 1,917 s each on 32 vCPUs (AMD EPYC).", "r²SCAN bands of a wire, in VASP (36 atoms): 4,561 s on 32 vCPUs (AMD EPYC).", "r²SCAN single point of a bulk crystal, in VASP (6 atoms): 264 s on 16 vCPUs (Intel Xeon).", "PBEsol bands of a wire, in VASP (36 atoms): 2,642 s on 32 vCPUs (AMD EPYC).", "PBEsol single point of a wire, in VASP (36 atoms): 560 s on 32 vCPUs (AMD EPYC).", "PBEsol single point of a bulk crystal, in VASP (6 atoms): 149 s on 16 vCPUs (Intel Xeon).", "RPBE bands of a wire, in VASP (36 atoms): 3,555 s on 32 vCPUs (AMD EPYC).", "RPBE single point of a wire, in VASP (36 atoms): 783 s on 32 vCPUs (Intel Xeon).", "RPBE single point of a bulk crystal, in VASP (6 atoms): 105 s on 16 vCPUs (Intel Xeon)."]}